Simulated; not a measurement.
{"formula": "MgZr2N", "space_group": "R-3m", "property": "phonon spectrum", "method": {"name": "harmonic phonons by finite displacements in r²SCAN", "program": "The DFT code for the forces and phonopy 4.13 for the interpolation, with our own scripts for the force constants and sums", "known_error": "In our tests on crystals that r²SCAN makes metals without moments, the entropy at 298 K was typically 2% from the measured one and at worst 13% too low (13 crystals), the highest optical frequency at Γ, without any longitudinal shift, typically 4% and at worst 14% (14), and the zone's boundary wasn't tested."}, "notes": ["The force constants are from frozen waves at 8 distinct wavevectors, on a superlattice that is at least 13 Å across.", "The electrons are smeared by 0.15 eV, which weakens any anomaly that comes from the Fermi surface.", "The sums over the modes are given whether or not the crystal survives to each temperature, and leave out anharmonicity, thermal expansion and the electrons' part.", "The k-points can move a metal's low modes far: in our tests a denser mesh raised one by half in one metal, and made a large imaginary one real in another.", "An instability that the Fermi surface causes between the calculated wavevectors could be missed, as could a weak one to a uniform strain.", "The Debye temperature is that of a Debye spectrum with the same mean frequency, and can lie far from the usual one, which rests on the sound waves.", "The dispersion's lines are in the reciprocal axes of the conventional cell, and run from Γ up to the wave that doubles the primitive cell. A point with * is interpolated, which is least sure for the lowest branches, and can make a real mode imaginary.", "Wavevectors q are in the reciprocal axes of the conventional cell."], "values": {"has_imaginary_modes": false, "highest_frequency_cm-1": 513, "optical_frequencies_at_gamma_cm-1": [139, 139, 156, 156, 208, 257, 430, 508, 508], "frequencies_at_zone_boundary_cm-1": {"q = (0, 0, 3/2)": [37, 37, 90, 122, 122, 165, 165, 183, 268, 418, 504, 504], "q = (0, 1/2, 1)": [133, 153, 166, 172, 201, 205, 214, 240, 245, 406, 461, 513], "q = (1/2, 0, 1/2)": [142, 146, 163, 183, 194, 203, 213, 234, 251, 395, 457, 512]}, "dispersion_cm-1": {"(ζ, 0, 0)": {"ζ = 0": [0, 0, 0, 139, 139, 156, 156, 208, 257, 430, 508, 508], "ζ = 3/8*": [130, 141, 151, 169, 191, 194, 205, 232, 251, 410, 460, 508], "ζ = 3/4": [79, 103, 134, 158, 176, 182, 189, 219, 254, 428, 471, 504], "ζ = 9/8*": [73, 74, 93, 127, 146, 165, 170, 197, 263, 429, 491, 505], "ζ = 3/2": [133, 153, 166, 172, 201, 205, 214, 240, 245, 406, 461, 513]}, "(ζ, ζ, 0)": {"ζ = 0": [0, 0, 0, 139, 139, 156, 156, 208, 257, 430, 508, 508], "ζ = 1/6*": [89, 130, 135, 161, 166, 185, 199, 232, 251, 430, 469, 501], "ζ = 1/4": [130, 141, 159, 173, 196, 198, 227, 236, 248, 418, 476, 495], "ζ = 1/3*": [143, 144, 176, 180, 195, 221, 223, 238, 244, 419, 488, 488], "ζ = 1/2": [133, 153, 166, 172, 201, 205, 214, 240, 245, 406, 461, 513]}, "(0, 0, ζ)": {"ζ = 0": [0, 0, 0, 139, 139, 156, 156, 208, 257, 430, 508, 508], "ζ = 3/8*": [13, 13, 31, 136, 136, 158, 158, 205, 259, 428, 507, 507], "ζ = 3/4*": [25, 25, 60, 130, 130, 161, 161, 196, 263, 424, 506, 506], "ζ = 9/8*": [34, 34, 81, 124, 124, 164, 164, 187, 267, 420, 505, 505], "ζ = 3/2": [37, 37, 90, 122, 122, 165, 165, 183, 268, 418, 504, 504]}}, "density_of_states": {"bin_width_cm-1": 40, "percent_of_modes": [0, 2, 5, 19, 24, 16, 8, 0, 0, 0, 8, 7, 10]}, "mean_frequency_cm-1": 250, "mean_frequency_by_element_cm-1": {"Mg": 199, "Zr": 175, "N": 451}, "debye_temperature_of_the_mean_frequency_K": 480, "widest_gap_cm-1": 127, "branch_groups": [{"branches": 9, "range_cm-1": [0, 268], "kinetic_energy_percent": {"Zr": 65, "Mg": 33}}, {"branches": 1, "range_cm-1": [395, 436], "kinetic_energy_percent": {"N": 96}}, {"branches": 2, "range_cm-1": [457, 513], "kinetic_energy_percent": {"N": 95}}], "zero_point_energy_meV_per_atom": 46.5, "vibrational_free_energy_meV_per_atom": {"50 K": 46, "100 K": 44, "200 K": 32, "298 K": 10, "600 K": -97, "1000 K": -297}, "vibrational_entropy_J_per_K_mol_atoms": {"50 K": 1.4, "100 K": 6.5, "200 K": 17.2, "298 K": 25.3, "600 K": 41.5, "1000 K": 53.9}, "isochoric_heat_capacity_J_per_K_mol_atoms": {"50 K": 3.8, "100 K": 11.5, "200 K": 18.9, "298 K": 21.7, "600 K": 24.0, "1000 K": 24.6}, "isochoric_specific_heat_at_298_K_J_per_g_K": 0.393, "mean_on_site_force_constant_N_per_m": {"Mg": 60, "Zr": 186, "N": 172}, "rms_displacement_along_one_axis_at_298_K_Å": {"Mg": 0.102, "Zr": 0.067, "N": 0.074}, "rms_displacement_along_one_axis_at_0_K_Å": {"Mg": 0.061, "Zr": 0.035, "N": 0.054}, "rms_displacement_by_axis_at_298_K_Å": {"Mg": {"c": 0.086, "perpendicular to c": 0.109}, "Zr": {"c": 0.07, "perpendicular to c": 0.065}, "N": {"c": 0.08, "perpendicular to c": 0.071}}}, "structure": {"cell": {"a": 3.291, "c": 23.087}, "sites": [["Mg", "3a", 0, 0, 0], ["Zr", "6c", 0, 0, 0.2197], ["N", "3b", 0, 0, 0.5]], "relaxed_in": "r²SCAN", "starting_structure": "a calculated one from the Alexandria database"}, "ground_state": {"method": "r²SCAN", "program": "dft", "energy_above_hull_meV_per_atom": 62, "magnetic_order": "none"}, "notes_on_the_results": {"notes": ["The zone's boundary is listed only where a wave doubles the cell. The softest mode there has 93% of its kinetic energy on Zr, and moves the atoms mostly perpendicular to c.", "The remaining notes are on the crystal's structure and ground state.", "The crystal's relaxation began in space group C2/m with 4 atoms in the primitive cell, and ended within 0.03 Å of the higher symmetry of space group R-3m."]}, "run_times": {"this_property": ["r²SCAN single point (4 atoms, 3,136 k-points): 21 s on 4 vCPUs (Intel Xeon).", "r²SCAN single point, 33 runs: from 25 s (4 atoms, 3,136 k-points) to 2.9 min (16 atoms, 784 k-points) on 16 vCPUs (Intel Xeon), summing to 50 min.", "phonopy, phonon spectrum and thermal properties from given force constants (4 atoms): 2 s on 4 vCPUs (AMD EPYC).", "phonopy, phonon density of states from given force constants (4 atoms): 1 s on 4 vCPUs (AMD EPYC).", "phonopy, phonon dispersion from given force constants (4 atoms): 1 s on 4 vCPUs (AMD EPYC).", "Together these used 13 vCPU-hours."]}}